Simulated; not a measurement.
{"formula": "Nb12WO33", "space_group": "C2", "property": "refractive index and optical absorption", "method": {"name": "r²SCAN by independent particles, moved to HSE06's gap, without excitons, local fields, phonons or spin–orbit coupling", "program": "dft", "known_error": "In our tests on 54 crystals with direct gaps over 1.2 eV, it missed the refractive index measured below the gap by 3% on average, while Abbe numbers were about a quarter too high, and absorption near the edge was often only half the measured."}, "notes": ["If p, d or f levels of W form a band edge, spin–orbit coupling mixes them, which can brighten a weak or forbidden transition, though not one that parity forbids, and can shrink the spread between polarisations.", "The onsets share the error of HSE06's gap. In our tests on 25 oxides of early transition metals to which it gave 2 to 4 eV, HSE06 missed the measured gap, mostly an edge of absorption, by 0.4 eV on average, and was usually too wide.", "The remaining notes are on the crystal's structure and ground state.", "The gap in r²SCAN is typically 20 to 30% too narrow, by our tests."], "structure": {"cell": {"a": 22.432, "b": 3.822, "c": 17.837, "beta": 123.4}, "sites": [["Nb", "4c", 0.035, 0.0085, 0.2867], ["Nb", "4c", 0.0828, -0.0323, 0.619], ["Nb", "4c", 0.1311, 0.5122, 0.2324], ["Nb", "4c", 0.1333, 0.9962, 0.9543], ["Nb", "4c", 0.2011, 0.0061, 0.5262], ["Nb", "4c", 0.248, 0.5003, 0.1375], ["W", "2a", 0, 0.2537, 0], ["O", "2b", 0, -0.0071, 0.5], ["O", "4c", 0.0241, 0.0035, 0.6735], ["O", "4c", 0.0338, 0.5079, 0.0986], ["O", "4c", 0.0496, 0.0037, 0.8442], ["O", "4c", 0.0496, 0.5077, 0.2708], ["O", "4c", 0.072, 1.0018, 0.0137], ["O", "4c", 0.0903, 0.494, 0.6313], ["O", "4c", 0.1055, 0.0087, 0.2316], ["O", "4c", 0.1223, 0.007, 0.4038], ["O", "4c", 0.1479, 0.0019, 0.5749], ["O", "4c", 0.1494, 0.5006, 0.9908], ["O", "4c", 0.1748, -0.0022, 0.7504], ["O", "4c", 0.1793, 0.5054, 0.1763], ["O", "4c", 0.1969, 0.0029, 0.9189], ["O", "4c", 0.2067, 0.5074, 0.349], ["O", "4c", 0.2218, 0.5063, 0.5195], ["O", "4c", 0.2243, 1.0013, 0.1029]], "relaxed_in": "r²SCAN", "starting_structure": "a calculated one from the Materials Project"}, "values": {"refractive_index_at_long_wavelengths": 2.18, "electronic_permittivity": 4.77, "refractive_index_at_589_nm": 2.26, "refractive_index_at_589_nm_by_polarisation": {"along b": 2.24, "at 19° from a": 2.25, "at 52° from c": 2.3}, "birefringence_at_long_wavelengths": 0.053, "birefringence_at_589_nm": 0.059, "abbe_number": 21, "onset_of_direct_absorption_at_1_per_μm_eV": 4.12, "onset_above_band_gap_eV": 0.68, "onset_of_direct_absorption_at_10_per_μm_eV": 4.5, "direct_absorption_at_589_nm_per_μm": 0, "efficiency_of_an_ideal_solar_cell_0.5_μm_thick_by_direct_absorption_percent": 0.1}, "ground_state": {"method": "r²SCAN", "program": "dft", "energy_above_hull_meV_per_atom": 0, "magnetic_order": "none"}, "notes_on_the_results": {"notes": ["Every transition is moved up by 0.94 eV, which makes the least direct gap 3.58 eV, as in HSE06. The band gap in HSE06 is 3.44 eV, and without phonons nothing is absorbed between the two.", "The transition across r²SCAN's least direct gap, at Γ, is forbidden or nearly so: its Kane energy 2|p|²/m is under 0.01 eV. The first transition at that point whose mean Kane energy is 1 eV or more lies 0.98 eV higher.", "Direct absorption that is under 1 per μm, but can still matter in a thick piece, begins at the least direct gap of 3.58 eV.", "Some polarisation reaches 1 per μm at 4.07 eV, and at 4.21 eV all of them do, a spread of 0.14 eV. The first polarisation lies at 55° from a and the last at 16° from a, 71° apart.", "Up to 11 eV, the mean ε₂, smoothed, has peaks of 7.1 at 5.5 eV, 8.1 at 6.4 eV and 4.8 at 9.7 eV."]}, "run_times": {"this_property": ["HSE06 single point with band energies (46 atoms, 24 k-points, bands at 2 k-points): 92 s on 32 vCPUs (AMD EPYC).", "r²SCAN single point with independent-particle optics, 2 runs (46 atoms, 40 k-points): 61 s (1 k-point for the optics, 137 empty bands) and 37 min (202 empty bands) on 16 vCPUs (AMD EPYC).", "Together these used 11 vCPU-hours."]}}